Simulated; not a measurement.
{"formula": "SrZrO3", "space_group": "I4/mcm", "property": "point defect", "of": {"defect": "O vacancy", "site": ["O", "4a", 0, 0, 0.25]}, "method": {"name": "HSE06 supercell at one k-point, with the atoms held where r²SCAN left them after a search in PBEsol, and corrected for its size", "program": "VASP 6.6.1, with our DFT code for the band gap and the permittivities, and pydefect 0.10.1 for the correction", "known_error": "Seven anion vacancies' levels were 0.5 eV from measured ones on average."}, "notes": ["The remaining notes are on the crystal's structure and ground state.", "A real form can lie above another if it is made at high pressure or temperature. DFT can also misrank two forms, as r²SCAN puts rutile above anatase, and hcp Co above bcc.", "The gap in r²SCAN is typically 20 to 30% too narrow, by our tests."], "caution": "Some of these results are doubtful; see the notes after them.", "values": {"host_band_gap_eV": 5.22, "stable_charges": [2, 1, 0], "further_charges_may_be_stable": true, "transition_levels": [{"charges": "+2/+1", "above_valence_band_eV": 3.72, "below_conduction_band_eV": 1.5}, {"charges": "+1/0", "above_valence_band_eV": 4.28, "below_conduction_band_eV": 0.94}]}, "structure": {"cell": {"a": 5.771, "c": 8.358}, "sites": [["Sr", "4b", 0, 0.5, 0.25], ["Zr", "4c", 0, 0, 0], ["O", "4a", 0, 0, 0.25], ["O", "8h", 0.192, 0.692, 0]], "relaxed_in": "r²SCAN", "starting_structure": "a calculated one from the Materials Project"}, "ground_state": {"method": "r²SCAN", "program": "our DFT code", "energy_above_hull_meV_per_atom": 10, "magnetic_order": "none"}, "notes_on_the_results": {"notes": ["The perfect crystal gains by a distortion that a defect or a carrier set off in another calculation, so it is probably unstable at 0 K, and these numbers are for the undistorted form.", "Charges from +2 to 0 were calculated, in a supercell of 60 atoms whose images lie 10.0 Å apart. There, at one mean-value k-point, away from Γ, VASP relaxed eight defect structures with PBEsol, and then, with r²SCAN, the best at each charge that the defect held. A relaxation stops, often at its first step in the second functional, once it is predicted to gain under 4 meV more in the first or 8 meV in the second, and that gain is counted. One that runs out of steps may have up to 50 meV left. The size correction (after Kumagai and Oba) uses a static permittivity of 30 to 52 by axis. Of two sites it is on the one that is lowest at a charge of +2, by 0.03 eV in PBEsol. Its other charges were started only there, and on another site its levels may differ.", "VASP then ran HSE06 on three of the defect's structures and on the perfect cell, with the atoms held. Those are the states that were stable in r²SCAN or might become so, and the hybrid hasn't tested any other charge. The valence-band top is the perfect cell's highest level, moved by r²SCAN's step from its k-point to the true top, and the gap of 5.2 eV is HSE06's by our DFT code.", "As the Fermi level rises through the gap, the defect's charge goes from +2 to +1, then 0. (+2/+1) lies 3.72 eV above the valence-band top and 1.50 eV below the conduction-band bottom. (+1/0) lies 4.28 eV above the valence-band top and 0.94 eV below the conduction-band bottom. No negative state was found to be stable in the gap.", "Counting from the valence-band top, the study from r²SCAN's energies, in the same gap, has (+2/+1) at 3.68 eV; (+1/0) at 4.32 eV.", "At a charge of +2, its 2 nearest Zr (at first 2.09 Å away) move about 0.1 Å outwards. At a charge of +1, with one unpaired electron and 45% of the atoms' spin on two Zr, its 2 nearest Zr (at first 2.09 Å away) move about 0.05 Å outwards. At a charge of 0, its 2 nearest Zr (at first 2.09 Å away) move about 0.05 Å inwards.", "No run was made at a negative charge, since the search stops where PBEsol shows no level of the defect's own for more electrons, so such a state isn't ruled out.", "HSE06 often makes so wide a gap too narrow, by a few tenths of an eV or, in the widest, by over 2 eV, so levels may lie further from one edge or both than is given, and one just inside the true gap may be missed.", "The remaining notes are on the crystal's structure and ground state.", "The crystal lies 10 meV per atom above another structure of this formula, a measured one (COD 1528398) in space group Pnma."]}, "run_times": {"this_property": ["Our DFT code, r²SCAN single point (10 atoms, 75 k-points): 4 s on 4 vCPUs (AMD EPYC).", "Our DFT code, HSE06 single point with band energies (10 atoms, 75 k-points, bands at 3 k-points): 31 s on 16 vCPUs (AMD EPYC).", "Our DFT code, r²SCAN single point with band energies (10 atoms, 5×5×5 k-mesh, bands at 4 k-points): 5 s on 4 vCPUs (AMD EPYC).", "Our DFT code, r²SCAN DFPT Γ-point phonons, permittivity and Born charges with their ground state (10 atoms, 75 k-points, further k-points of its own for the field's response): 15 s on 16 vCPUs (AMD EPYC).", "pydefect, finite-size charge corrections, 9 runs: 2 to 3 s each on 4 vCPUs (AMD EPYC), summing to 22 s.", "Its runs, timed or not, include those on the perfect crystal, and the semilocal search for the defect's structures."]}}